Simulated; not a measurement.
{"material": "amorphous Fe₆₃Ni₂₃Nb₁₄", "nominal_atomic_percent": {"Fe": 63.0, "Nb": 14.0, "Ni": 23.0}, "how_its_cells_were_made": "The learned potential PET-OMat-S 1.0 cooled 4 melts of about 100 atoms (starting temperature 1600 to 1900 K) at 13 to 15 K/ps, with its pressure corrected to DFT's, to 45% of their starting temperature, and then to 300 K in a few ps. VASP, in r²SCAN at one k-point, with collinear spin from a ferromagnetic start, then relaxed each glass's atoms and volume at 0 K. So fast a quench leaves more disorder than a real glass has, and the composition may really crystallise or unmix.", "cell": "Number 4 of 4. One cell's values scatter about the glass's.", "atoms_in_the_cell": {"Fe": 63, "Nb": 14, "Ni": 23}, "structure": {"method": "A learned potential's quench, relaxed in r²SCAN by VASP.", "cubic_cell_side_angstrom": 10.796, "positions_angstrom": {"Fe": [[3.86, 4.62, 7.09], [9.64, 0.86, 8.61], [6.58, 2.15, 5.8], [0.78, 7.98, 5.3], [3.52, 7.88, 8.3], [4.18, 8.51, 1.97], [1.58, 1.98, 4.75], [6.96, 2.26, 9.54], [1.21, 4.94, 7.87], [2.15, 0.88, 8.67], [8.47, 9.07, 8.44], [0.29, 3.24, 0.83], [0.55, 0.92, 6.85], [6.28, 4.14, 4.45], [0.34, 0.8, 10.76], [9.39, 1.86, 1.86], [10.68, 3.23, 6.4], [3.82, 5.27, 4.61], [8.34, 10.55, 2.59], [8.57, 3.87, 5.52], [9.87, 9.18, 3.95], [1.01, 1.62, 2.47], [10.65, 10.41, 2.1], [10.62, 7.39, 7.59], [2.83, 7.22, 0.27], [7.61, 10.75, 4.86], [10.48, 3.7, 3.75], [7.01, 1.07, 1.04], [5.82, 1.82, 3.19], [4.67, 0.01, 1.19], [2.22, 2.72, 7.05], [0.45, 8.78, 0.34], [4.87, 8.64, 10.34], [3.3, 7.6, 4.24], [2.34, 6.58, 6.47], [2.4, 2.04, 0.29], [6.68, 8.79, 1.4], [3.04, 3.31, 9.18], [10.15, 4.86, 9.61], [5.53, 6.4, 8.76], [5.3, 0.05, 5.73], [9.44, 4.89, 1.18], [0.6, 6.3, 1.29], [9.89, 6.65, 3.41], [9.12, 7.57, 5.72], [9.59, 7.21, 10.03], [7.7, 6.9, 7.8], [10.08, 1.0, 4.24], [4.76, 2.18, 7.52], [7.68, 5.12, 9.85], [1.67, 9.33, 7.37], [3.28, 6.17, 2.3], [7.72, 8.18, 3.64], [8.73, 3.05, 8.07], [1.21, 10.3, 4.77], [2.98, 0.53, 6.32], [1.83, 4.34, 5.38], [1.58, 4.82, 10.5], [0.52, 2.73, 9.07], [5.33, 4.04, 9.54], [9.35, 8.24, 1.64], [10.6, 5.64, 5.61], [5.94, 8.69, 8.09]], "Nb": [[7.1, 0.38, 7.66], [1.45, 8.36, 2.64], [4.05, 2.69, 5.0], [2.11, 3.95, 2.57], [8.85, 10.31, 0.02], [2.55, 9.67, 10.15], [7.06, 3.77, 1.34], [5.43, 6.24, 0.51], [5.81, 6.42, 3.22], [3.57, 10.51, 3.82], [9.81, 9.86, 6.41], [4.66, 1.09, 9.73], [5.25, 6.83, 6.14], [6.61, 4.33, 7.32]], "Ni": [[3.69, 4.48, 0.51], [8.06, 2.3, 3.79], [6.06, 10.32, 3.02], [5.41, 8.69, 4.45], [4.2, 10.25, 8.03], [3.3, 5.72, 9.16], [9.07, 2.61, 10.46], [7.78, 6.48, 1.46], [8.31, 4.86, 3.31], [0.0, 9.61, 8.98], [7.29, 7.77, 10.14], [6.54, 10.21, 9.99], [2.23, 10.58, 1.61], [3.45, 1.81, 2.55], [4.73, 4.05, 2.66], [1.39, 6.04, 3.86], [7.17, 8.8, 6.11], [8.89, 1.55, 6.21], [4.94, 2.51, 0.85], [9.27, 5.28, 7.47], [7.52, 6.05, 5.35], [3.56, 8.96, 6.05], [1.26, 7.19, 9.33]]}}, "density": {"method": "The volume that VASP's r²SCAN gave after the learned potential's quench.", "known_error": "Against 31 measured amorphous metals it was 3% high on average, and its root-mean-square error in a change was 9%.", "g_per_cm3": 8.14}}